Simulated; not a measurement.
{"case": "In in place of Si at the interface of SiO₂ on Si(001), model with a dimer", "method": "The results below are calculated by density functional theory, and not measured. Each follows the name of its functional. The learned potential PET-MAD relaxed 266 starting structures. From its lowest, undistorted sites and displacements of the best, r²SCAN in our DFT code (PAW, 500 eV, Gaussian smearing of 0.1 eV) relaxed 36 to 0.02 eV/Å on a shifted 3×3 k-mesh, and gave the listed sites' values on 6×6. The slab has a dipole correction. Its two ends are held, at the distance that PET-MAD's relaxation or else the clean cell gave, unless r²SCAN's stress across it was over 0.3 GPa and so reset that. HSE06, also in our DFT code, ran on the whole cell at r²SCAN's structures. Its value is its difference from r²SCAN on 3×3, added to r²SCAN's. Taking that on 2×2 instead moves the energies and shifts that are given by up to 0.02 eV. For the lower density, only each region's lowest site, and any undistorted rival of a distorted one, were relaxed again by r²SCAN in a wider cell, with spin where they had it and values on 2×2. The meshes leave a change of under about 0.03 eV between the densities unresolved. A site has spin only where a moment is given. Nothing has spin–orbit coupling.", "check_against_measurements": "This method failed its check against measurements: at Si/SiO₂, r²SCAN missed six segregation energies from silicon's interior by 0.46 eV (root mean square), binding all five donors and acceptors 0.4 to 0.5 eV too weakly, and HSE06 did no better. Four energies that involve the oxide's interior put the dopant 2.5 to 4.6 eV too high there, and five potential steps missed measured changes in the band offset, mostly at unknown densities of dopant, by 1.06 eV, against 0.64 eV for guessing no change. No measurement tested the offsets themselves, which site is lowest, or any interface but SiO₂ on Si and on SiC.", "numerical_checks": "In 13 cases at insulators, r²SCAN single points in VASP came within 0.06 eV of our DFT code's for one segregation energy each and any shift, and a finer k-mesh moved those by up to 0.03 eV. A longer search found one lower site for that energy, of N by 0.18 eV, and a form of Se in Si that only a dense sheet can take.", "limits": "This is one ordered interface at 0 K, with one dopant atom in each cell. It has no steps, dislocations, vacancies, clusters or second phases, which can dominate a real sample, and nothing tests whether so much of the dopant would dissolve.", "interface": "Calculated figures here are r²SCAN's, unless another method is named. The slab has 29 Å of Si(001), at r²SCAN's lattice constant (a = 5.444 Å), under 14 Å of SiO₂. The oxide is one small network of SiO₄ tetrahedra, of about 2.2 g/cm³ on average, which stands in for the glass but repeats with the cell. The middle of its widest cage is about 2.9 Å from the nearest atom. No bond dangles, and hydrogen closes both outer faces. The cell has four Si atoms that bond both to O and to the semiconductor, with which they are counted. They lie in one plane, and of them two have one O neighbour and two have two O neighbours. One O atom bridges two of them. Two of them form a dimer. It is from 288 networks that were annealed by switching bonds under a model of springs. Of the denser ones with this bonding, the learned potential PET-MAD picked and annealed four of low energy, and r²SCAN's energies chose among those. A real interface has many local structures, and this is only one. It was relaxed in r²SCAN with its top free, and its outer atoms at both ends are held from then on. Two dozen coolings of 3 ps with PET-MAD, which began at 700 to 1900 K, all returned to it.", "definitions": "The segregation energy is that of the cell with In on the lowest site found at the interface, less that with it on the lowest found in one side's interior, both in place of Si. It is negative where the dopant prefers the interface, which reaches from about 3.9 Å under the boundary to 4.0 Å over it. The boundary is the height at which Si, below, meets SiO₂. The energies in sites count from that lowest site at the interface. Every cell is neutral and has one dopant, so in an interior too the dopants form a sheet. Its carriers can pass to the other side, 1 to 2 nm away, so that reference isn't a bulk crystal's at a set Fermi level. The shift, or potential step, is the rise that the dopant gives to the bands of SiO₂ against those of Si, from the electrostatic potential at each side's deep atoms. In was also tried in place of O or as an interstitial, with DFT only where the potential put that near the lowest. Sites that replace different atoms are compared at the chemical potentials that the crystals Si and SiO₂ set, which is the oxygen-poor limit, with silica or germania in the quartz form.", "warnings": ["Some of these results are doubtful; see the notes after them."], "dopant_density_in_1e14_per_cm2": 1.69, "segregation_energy_eV": {"from the interior of Si": {"r2SCAN": -0.15, "HSE06": -0.2}, "from the interior of SiO₂": {"r2SCAN": null, "HSE06": null}}, "potential_step_eV": {"r2SCAN": 0.26, "HSE06": 0.25}, "lowest_site_at_the_interface": {"relaxed_in": "r2SCAN", "place": "the third atomic layer of Si", "sort": "in place of Si", "height_over_the_boundary_A": -3.1, "neighbours": "4 Si at 2.50 to 2.63 Å", "replaces_atom": 12}, "partition_energy_eV": {"inside SiO₂ less inside Si": {"r2SCAN": null, "HSE06": null}}, "at_a_lower_density_in_r2SCAN": {"dopant_density_in_1e14_per_cm2": 0.42, "segregation_energy_eV": {"from the interior of Si": -0.21, "from the interior of SiO₂": null}, "potential_step_eV": 0.21, "neighbours_at_the_interface": "4 Si at 2.51 to 2.57 Å"}, "sites": [{"relaxed_in": "r2SCAN", "place": "the interior of Si", "sort": "in place of Si", "height_over_the_boundary_A": -12.8, "neighbours": "4 Si at 2.53 to 2.54 Å", "replaces_atom": 40, "counts_as_the_interface": false, "energy_eV": {"r2SCAN": 0.15, "HSE06": 0.2}}, {"relaxed_in": "r2SCAN", "place": "the sixth atomic layer of Si", "sort": "in place of Si", "height_over_the_boundary_A": -7.3, "neighbours": "4 Si at 2.53 to 2.56 Å", "replaces_atom": 23, "counts_as_the_interface": false, "energy_eV": {"r2SCAN": 0.11}}, {"relaxed_in": "r2SCAN", "place": "the third atomic layer of Si", "sort": "in place of Si", "height_over_the_boundary_A": -3.1, "neighbours": "4 Si at 2.50 to 2.62 Å", "replaces_atom": 9, "counts_as_the_interface": true, "energy_eV": {"r2SCAN": 0.06}, "potential_step_eV": {"r2SCAN": 0.26}}, {"relaxed_in": "r2SCAN", "place": "the third atomic layer of Si", "sort": "in place of Si", "height_over_the_boundary_A": -3.1, "neighbours": "4 Si at 2.50 to 2.63 Å", "replaces_atom": 12, "counts_as_the_interface": true, "energy_eV": {"r2SCAN": 0.0, "HSE06": 0.0}, "potential_step_eV": {"r2SCAN": 0.26, "HSE06": 0.25}}, {"relaxed_in": "r2SCAN", "place": "the second atomic layer of Si", "sort": "in place of Si", "height_over_the_boundary_A": -1.8, "neighbours": "4 Si at 2.49 to 2.59 Å", "replaces_atom": 8, "counts_as_the_interface": true, "energy_eV": {"r2SCAN": 0.18}, "potential_step_eV": {"r2SCAN": -0.02}}, {"relaxed_in": "r2SCAN", "place": "the second atomic layer of Si", "sort": "in place of Si", "height_over_the_boundary_A": -1.8, "neighbours": "4 Si at 2.50 to 2.60 Å", "replaces_atom": 6, "counts_as_the_interface": true, "energy_eV": {"r2SCAN": 0.04, "HSE06": 0.06}, "potential_step_eV": {"r2SCAN": -0.04, "HSE06": -0.1}}, {"relaxed_in": "r2SCAN", "place": "the first atomic layer of Si", "sort": "in place of Si", "height_over_the_boundary_A": -0.6, "neighbours": "1 O at 2.02 Å and 3 Si at 2.62 to 2.64 Å", "replaces_atom": 2, "counts_as_the_interface": true, "energy_eV": {"r2SCAN": 0.47}, "potential_step_eV": {"r2SCAN": 0.7}}, {"relaxed_in": "r2SCAN", "place": "the interior of SiO₂", "sort": "in place of Si", "height_over_the_boundary_A": 6.4, "neighbours": "4 O at 2.00 to 2.02 Å", "replaces_atom": 101, "largest_move_of_another_atom_A": 0.8, "moment_muB": {"r2SCAN": 0.4}, "counts_as_the_interface": false, "energy_eV": {"r2SCAN": 5.49}, "raises_the_upper_ends_levels_against_the_lowers_by_eV": {"r2SCAN": 2.69}}, {"relaxed_in": "r2SCAN", "place": "the interior of SiO₂", "sort": "in place of Si", "height_over_the_boundary_A": 6.4, "neighbours": "4 O at 2.01 Å", "replaces_atom": 101, "largest_move_of_another_atom_A": 0.8, "moment_muB": {"r2SCAN": 0.4}, "counts_as_the_interface": false, "energy_eV": {"r2SCAN": 5.48}, "raises_the_upper_ends_levels_against_the_lowers_by_eV": {"r2SCAN": 2.74}}, {"relaxed_in": "r2SCAN", "place": "the interior of SiO₂", "sort": "as an interstitial", "height_over_the_boundary_A": 7.8, "neighbours": "5 O at 2.75 to 3.20 Å and 2 Si at 3.39 to 3.96 Å", "moment_muB": {"r2SCAN": 0.7}, "counts_as_the_interface": false, "energy_eV": {"r2SCAN": 1.02}, "raises_the_upper_ends_levels_against_the_lowers_by_eV": {"r2SCAN": -1.8}}], "change_in_an_electrons_potential_energy": {"about": "In r²SCAN, with the dopant on that lowest site: the median over the other atoms in slices of 4 Å, against the deep atoms of Si.", "height_over_the_boundary_A": [-29, -26, -22, -18, -14, -10, -6, -2, 2, 6, 10, 13], "eV": [0.0, 0.0, 0.0, 0.0, 0.01, 0.03, 0.1, 0.25, 0.24, 0.25, 0.26, 0.26]}, "why_null": ["For r²SCAN's segregation energy from SiO₂, HSE06's segregation energy from SiO₂, r²SCAN's partition energy, HSE06's partition energy and the lower density's energy from SiO₂: inside SiO₂ the dopant trades charge with Si, so that its energy there is largely that of charging the slab, and depends on its depth."], "structures": {"about": "Cartesian positions in Å, both relaxed in r²SCAN. The doped one has the lowest site at the interface, and began from PET-MAD's relaxed structure. Atoms count from 1.", "cell": [[7.6995, 0.0, 0.0], [0.0, 7.6995, 0.0], [0.0, 0.0, 58.105]], "boundary_z": 36.54, "held_atoms": [81, 82, 83, 84, 85, 86, 87, 88, 89, 90, 91, 92, 93, 94, 95, 96, 98, 99, 109, 112, 116, 117, 118, 119, 120, 128, 148, 150, 154, 157], "clean": ["Si 3.830 1.263 35.809", "Si 3.922 6.500 35.862", "Si 7.615 1.590 35.903", "Si 0.097 6.150 36.073", "Si 5.727 1.867 34.569", "Si 5.851 5.806 34.713", "Si 1.895 1.874 34.628", "Si 1.983 5.842 34.683", "Si 5.769 3.874 33.346", "Si 5.833 7.651 33.209", "Si 1.900 7.689 33.209", "Si 1.948 3.868 33.367", "Si 3.854 3.864 31.965", "Si 3.865 7.675 31.903", "Si 0.016 7.686 31.830", "Si 0.014 3.861 31.989", "Si 3.871 1.935 30.589", "Si 3.849 5.754 30.554", "Si 0.018 1.961 30.566", "Si 0.008 5.734 30.543", "Si 5.786 1.942 29.212", "Si 5.777 5.752 29.196", "Si 1.948 1.938 29.214", "Si 1.933 5.751 29.187", "Si 5.779 3.843 27.824", "Si 5.786 0.001 27.861", "Si 1.934 0.001 27.857", "Si 1.942 3.838 27.823", "Si 3.860 3.843 26.462", "Si 3.860 0.000 26.494", "Si 0.009 0.000 26.492", "Si 0.010 3.842 26.474", "Si 3.859 1.914 25.115", "Si 3.860 5.779 25.120", "Si 0.007 1.916 25.118", "Si 0.010 5.775 25.125", "Si 5.783 1.917 23.755", "Si 5.785 5.775 23.761", "Si 1.932 1.917 23.757", "Si 1.933 5.776 23.761", "Si 5.782 3.848 22.401", "Si 5.784 7.695 22.393", "Si 1.931 7.696 22.394", "Si 1.932 3.848 22.402", "Si 3.857 3.848 21.040", "Si 3.857 7.696 21.035", "Si 0.007 7.696 21.033", "Si 0.007 3.848 21.040", "Si 3.856 1.923 19.677", "Si 3.856 5.771 19.675", "Si 0.006 1.924 19.676", "Si 0.006 5.770 19.675", "Si 5.780 1.924 18.315", "Si 5.780 5.772 18.315", "Si 1.931 1.924 18.315", "Si 1.931 5.772 18.314", "Si 5.779 3.848 16.953", "Si 5.779 7.698 16.955", "Si 1.930 7.698 16.955", "Si 1.930 3.848 16.953", "Si 3.854 3.848 15.593", "Si 3.854 7.698 15.594", "Si 0.004 7.698 15.594", "Si 0.004 3.848 15.593", "Si 3.853 1.923 14.232", "Si 3.853 5.774 14.233", "Si 0.003 1.923 14.233", "Si 0.003 5.774 14.233", "Si 5.778 1.924 12.872", "Si 5.778 5.774 12.872", "Si 1.928 1.924 12.872", "Si 1.928 5.774 12.872", "Si 5.777 3.849 11.512", "Si 5.777 7.699 11.512", "Si 1.927 7.699 11.512", "Si 1.927 3.849 11.512", "Si 3.851 3.850 10.153", "Si 3.851 7.699 10.153", "Si 0.002 7.699 10.153", "Si 0.002 3.850 10.153", "Si 3.850 1.925 8.796", "Si 3.850 5.775 8.796", "Si 0.000 1.925 8.796", "Si 0.000 5.775 8.796", "Si 5.775 1.925 7.435", "Si 5.775 5.775 7.435", "Si 1.925 1.925 7.435", "Si 1.925 5.775 7.435", "H 5.775 0.771 6.500", "H 5.775 3.079 6.500", "H 5.775 6.929 6.500", "H 5.775 4.621 6.500", "H 1.925 3.079 6.500", "H 1.925 0.771 6.500", "H 1.925 4.621 6.500", "H 1.925 6.929 6.500", "Si 1.109 3.950 45.165", "Si 5.437 2.076 50.558", "Si 6.949 4.697 50.034", "Si 6.083 6.039 40.873", "Si 1.454 1.525 43.105", "Si 0.910 3.079 47.998", "Si 0.794 5.236 39.064", "Si 4.507 4.910 42.997", "Si 0.337 2.248 38.774", "Si 6.511 1.343 41.305", "Si 6.026 1.675 47.496", "Si 2.618 6.668 44.415", "Si 4.145 6.074 49.707", "Si 3.233 1.539 38.738", "Si 3.758 6.263 38.941", "Si 2.687 3.305 50.398", "Si 4.495 6.831 46.813", "Si 5.667 4.126 45.659", "Si 3.756 2.657 41.415", "H 1.689 3.427 51.462", "H 5.934 0.977 51.385", "H 3.866 7.063 50.750", "H 0.195 5.395 50.906", "O 5.722 5.689 49.702", "O 1.626 0.108 43.859", "O 2.267 5.815 39.336", "O 0.057 1.557 42.300", "O 5.256 5.469 46.432", "O 1.645 3.619 46.664", "O 5.381 2.872 46.626", "O 0.824 3.659 39.358", "O 6.391 3.371 50.792", "O 7.639 1.843 47.582", "O 3.809 6.324 43.363", "O 2.680 1.639 42.053", "O 7.213 4.153 45.229", "O 4.766 4.022 44.323", "O 5.286 2.279 41.771", "O 5.909 5.144 42.211", "O 3.597 2.680 39.808", "O 7.659 0.040 36.420", "O 3.922 0.153 39.166", "O 1.478 2.738 44.167", "O 6.929 1.640 39.766", "O 3.807 1.986 37.297", "O 3.997 5.891 37.389", "O 3.793 6.695 48.260", "O 3.478 4.116 42.036", "O 7.508 5.894 40.150", "O 7.686 4.257 48.649", "O 0.274 5.459 37.543", "O 3.237 4.766 49.974", "O 4.905 5.593 39.848", "O 2.010 2.610 49.087", "O 5.631 0.280 46.811", "O 3.315 7.191 45.774", "O 7.456 2.463 37.278", "O 3.904 2.405 50.969", "O 5.945 7.550 41.372", "O 1.779 5.318 44.667", "O 5.423 1.689 48.990", "O 1.633 1.280 38.684"], "doped": ["Si 3.856 1.263 35.806", "Si 3.963 6.527 35.865", "Si 7.548 1.554 35.912", "Si 0.043 6.194 36.082", "Si 5.712 1.882 34.493", "Si 5.844 5.803 34.635", "Si 1.858 1.738 34.693", "Si 1.970 5.981 34.758", "Si 5.749 3.878 33.260", "Si 5.818 7.658 33.136", "Si 1.888 7.686 33.166", "In 1.926 3.875 33.398", "Si 3.933 3.866 31.723", "Si 3.846 7.678 31.824", "Si 0.007 7.686 31.757", "Si -0.110 3.858 31.737", "Si 3.879 1.904 30.441", "Si 3.860 5.792 30.405", "Si -0.024 1.923 30.416", "Si -0.033 5.772 30.392", "Si 5.769 1.902 29.023", "Si 5.761 5.797 29.005", "Si 1.932 1.933 29.077", "Si 1.918 5.763 29.053", "Si 5.765 3.845 27.684", "Si 5.769 0.004 27.639", "Si 1.920 0.004 27.704", "Si 1.928 3.842 27.691", "Si 3.844 3.846 26.315", "Si 3.829 0.002 26.310", "Si 0.010 0.003 26.312", "Si -0.001 3.845 26.327", "Si 3.839 1.925 24.949", "Si 3.840 5.773 24.955", "Si 0.001 1.928 24.953", "Si 0.003 5.770 24.961", "Si 5.771 1.923 23.596", "Si 5.773 5.775 23.601", "Si 1.919 1.928 23.585", "Si 1.920 5.770 23.589", "Si 5.772 3.850 22.235", "Si 5.773 7.698 22.234", "Si 1.920 7.698 22.230", "Si 1.921 3.850 22.223", "Si 3.849 3.850 20.868", "Si 3.848 7.698 20.871", "Si -0.004 7.698 20.868", "Si -0.006 3.850 20.867", "Si 3.849 1.924 19.507", "Si 3.848 5.775 19.505", "Si -0.004 1.924 19.506", "Si -0.004 5.775 19.504", "Si 5.772 1.924 18.142", "Si 5.772 5.775 18.141", "Si 1.923 1.925 18.145", "Si 1.923 5.774 18.144", "Si 5.772 3.849 16.780", "Si 5.772 7.700 16.779", "Si 1.923 7.700 16.781", "Si 1.923 3.849 16.781", "Si 3.848 3.850 15.418", "Si 3.847 7.700 15.418", "Si -0.001 7.700 15.418", "Si -0.002 3.849 15.418", "Si 3.848 1.925 14.055", "Si 3.848 5.774 14.055", "Si -0.001 1.925 14.055", "Si -0.001 5.774 14.056", "Si 5.773 1.925 12.693", "Si 5.774 5.775 12.694", "Si 1.924 1.925 12.693", "Si 1.924 5.775 12.693", "Si 5.774 3.850 11.332", "Si 5.774 7.700 11.332", "Si 1.924 7.700 11.331", "Si 1.924 3.850 11.331", "Si 3.849 3.850 9.970", "Si 3.849 7.700 9.971", "Si -0.001 7.700 9.971", "Si -0.001 3.850 9.970", "Si 3.850 1.925 8.611", "Si 3.850 5.775 8.611", "Si 0.000 1.925 8.611", "Si 0.000 5.775 8.611", "Si 5.775 1.925 7.250", "Si 5.775 5.775 7.250", "Si 1.925 1.925 7.250", "Si 1.925 5.775 7.250", "H 5.775 0.771 6.315", "H 5.775 3.079 6.315", "H 5.775 6.929 6.315", "H 5.775 4.621 6.315", "H 1.925 3.079 6.315", "H 1.925 0.771 6.315", "H 1.925 4.621 6.315", "H 1.925 6.929 6.315", "Si 1.112 3.951 45.162", "Si 5.437 2.076 50.558", "Si 6.949 4.697 50.034", "Si 6.088 6.048 40.866", "Si 1.468 1.531 43.096", "Si 0.911 3.080 47.997", "Si 0.788 5.243 39.037", "Si 4.513 4.914 42.990", "Si 0.341 2.261 38.736", "Si 6.532 1.353 41.283", "Si 6.025 1.676 47.496", "Si 2.619 6.671 44.411", "Si 4.145 6.074 49.707", "Si 3.246 1.557 38.704", "Si 3.769 6.272 38.918", "Si 2.687 3.305 50.398", "Si 4.496 6.831 46.811", "Si 5.669 4.126 45.655", "Si 3.768 2.660 41.400", "H 1.689 3.427 51.462", "H 5.934 0.977 51.385", "H 3.866 7.063 50.750", "H 0.195 5.395 50.906", "O 5.722 5.689 49.702", "O 1.630 0.113 43.853", "O 2.264 5.832 39.275", "O 0.077 1.569 42.280", "O 5.258 5.469 46.428", "O 1.647 3.620 46.663", "O 5.380 2.872 46.624", "O 0.832 3.666 39.331", "O 6.391 3.371 50.792", "O 7.638 1.845 47.580", "O 3.809 6.325 43.359", "O 2.703 1.640 42.054", "O 7.216 4.148 45.227", "O 4.771 4.024 44.316", "O 5.306 2.293 41.739", "O 5.916 5.157 42.208", "O 3.589 2.684 39.795", "O 7.372 0.034 36.496", "O 3.920 0.164 39.134", "O 1.486 2.743 44.161", "O 6.956 1.637 39.743", "O 3.855 2.016 37.280", "O 4.065 5.885 37.378", "O 3.795 6.694 48.259", "O 3.489 4.118 42.025", "O 7.509 5.893 40.136", "O 7.687 4.257 48.649", "O 0.242 5.455 37.524", "O 3.237 4.766 49.974", "O 4.895 5.609 39.856", "O 2.010 2.610 49.087", "O 5.631 0.281 46.810", "O 3.317 7.191 45.771", "O 7.431 2.489 37.251", "O 3.904 2.405 50.969", "O 5.962 7.562 41.361", "O 1.777 5.322 44.666", "O 5.423 1.689 48.990", "O 1.645 1.305 38.607"]}, "notes_on_the_results": {"warnings": ["In r²SCAN a site in the second atomic layer of Si is only 0.04 eV over the interface's lowest and gives a shift of −0.04 eV, so the shift hangs on which is taken.", "The doped cell has a partly filled band. So its step includes the band bending in Si by any carriers that balance the dopant's charge, and isn't a change in the band offset."]}, "run_times": ["r²SCAN relaxation in our DFT code, 56 runs (158 to 159 atoms): 87 to 943 s each on 16 vCPUs (AMD EPYC).", "search of the dopant's sites with the learned potential PET-MAD (158 atoms): 536 s on 16 vCPUs (Intel Xeon).", "r²SCAN single point in our DFT code, 24 runs (2 to 158 atoms): 4 to 349 s each on 16 vCPUs (AMD EPYC).", "r²SCAN single point in our DFT code, 11 runs (158 to 632 atoms): 129 to 492 s each on 32 vCPUs (AMD EPYC).", "HSE06 single point in our DFT code, 5 runs (158 atoms): 99 to 267 s each on 16 vCPUs (AMD EPYC).", "HSE06 single point in our DFT code, 3 runs (158 atoms): 143 to 160 s each on 32 vCPUs (AMD EPYC).", "r²SCAN relaxation in our DFT code, 3 runs (632 atoms): 343 to 674 s each on 60 vCPUs (Intel Xeon).", "r²SCAN band edges of a bulk crystal in our DFT code, 2 runs (2 atoms): 4 to 5 s each on 16 vCPUs (AMD EPYC).", "HSE06 band edges of a bulk crystal in our DFT code (2 atoms): 6 s on 16 vCPUs (AMD EPYC)."]}